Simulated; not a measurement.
{"material": "YAu2Si2", "space_group": "I4/mmm (139)", "method": "Plane-wave PAW DFT in our DFT code, on a perfect, fully ordered crystal, which may really be disordered, or stable only at another pressure or temperature. The main method, r²SCAN, relaxed it at 0 K within its space group, and searched its primitive cell for a lower electronic or magnetic state. Its Fermi surface is in r²SCAN, PBEsol, LAK (the meta-GGA of Lebeda, Aschebrock and Kümmel), HSE06 and r²SCAN with spin–orbit coupling, all from that structure and any moments, with no further search. Spin–orbit coupling is left out unless it's named. The interpolated bands were cut into sheets at a row of energies, for a thermal mean at 295 K, and Chambers's formula was summed over the electrons' semiclassical orbits on them, without magnetic breakdown. Except in any section on phonons, the scattering isn't calculated. Every state is assumed to have either the same mean free path λ or the same relaxation time, whose size then cancels from the weak-field Hall coefficient.", "definitions": "The Hall tensor R is that of E = (R B) × J, and is negative for electrons. Its mean is a third of its trace. The Hall density is 1/|eR|, from that mean, and counts the carriers only for a single round pocket. ρλ is the resistivity times an equal path, and its mean is that of the mean conductivity. The Hall mobility is the size of the mean R over the mean resistivity, so in an anisotropic metal it mixes directions. It's left out where the anisotropy is extreme, or puts it above the mobility for every choice of axes. The ballistic conductance is per area of the named plane. x lies along a, y in the plane of a and b, and z at right angles to both.", "tests": "Our tests, as shares of a Hall tensor's largest component (or of 0.5e-10 m³/C, if that is more), for assumed scattering: in the main method, finer meshes and sheets moved about 4,000 metals' tensors at 0 K by a median 0.3%, about one in 100 by over 10%, and the worst by 56%. Our own sum over the triangles stands in for the orbits where the usual sheets failed, where ρλ differs over tenfold between directions, or where the tensors at 0 and 295 K lie very far apart. In PBEsol, VASP with BoltzTraP2 repeated 131 cells of up to 8 atoms within a median 2.5% for equal paths and 5% for equal times, though a tenth were over about 20% off, and the worst 73%. The finer settings moved the mean transverse magnetoresistance at 100 T nm by a median 0.3% of itself and up to 20%, where it's over 0.001%. HSE06's k-mesh is twice as coarse as the others', and neither it nor the phonons' meshes were tested.", "lab_check": "Our Hall coefficients missed their lab check, which was fixed beforehand for equal paths. In 15 nonmagnetic compounds at room temperature, two of them silicides and none an aluminide, the main method's differed from the measured ones by a median 59%, with one sign wrong, and 5 of 14 elements' signs were wrong too. For equal times the compounds' differed by 57%, with no sign wrong. With the phonons' own scattering they differed by 39%, with no sign wrong, in the 14 that gave a value. Most of the measurements are of films or were read off figures, and three doubtful ones were left out. Other studies of three of our worst misses, which we looked for only afterwards, differ from those used by up to tenfold and lie nearer to ours, so these figures may overstate our errors up to twofold.", "series": ["Crystals in I4/mmm with 2 Au, 2 Si and 1 X in the primitive cell: Hall coefficients", "Crystals in I4/mmm with 2 Si, 1 Y and 2 X in the primitive cell: Hall coefficients"], "with_the_phonons'_scattering": "Its phonons weren't calculated, so its stability is unchecked too.", "Hall_coefficient_at_295_K_for_assumed_scattering_1e-10_m3_C": {"r²SCAN": {"equal_mean_free_paths": {"field along a": 4.02, "field along c": 2.58, "mean": 3.54}, "equal_relaxation_times": {"field along a": 1.9, "field along c": 0.779, "mean": 1.52}}, "PBEsol": {"equal_mean_free_paths": {"field along a": 3.56, "field along c": 2.67, "mean": 3.26}, "equal_relaxation_times": {"field along a": 1.97, "field along c": 1.19, "mean": 1.71}}, "LAK": {"equal_mean_free_paths": {"field along a": 4.33, "field along c": 2.53, "mean": 3.73}, "equal_relaxation_times": {"field along a": 1.92, "field along c": 0.575, "mean": 1.47}}, "HSE06": {"equal_mean_free_paths": {"field along a": 4.44, "field along c": 2.43, "mean": 3.77}, "equal_relaxation_times": {"field along a": 1.82, "field along c": 0.49, "mean": 1.38}}, "r²SCAN with spin–orbit coupling": {"equal_mean_free_paths": {"field along a": 4.29, "field along c": 2.67, "mean": 3.75}, "equal_relaxation_times": {"field along a": 1.93, "field along c": 0.779, "mean": 1.54}}}, "its_mean_for_equal_paths": {"sign": "All 5 methods with a value have it positive, though they share that assumption.", "range_across_methods_1e-10_m3_C": 0.51, "as_percent_of_their_mean_size": 14.0}, "from_that_mean": {"r²SCAN": {"sign": "as of holes", "Hall_density_1e22_per_cm3": 1.76, "Hall_density_per_atom": 0.324, "Hall_mobility_for_each_nm_of_path_cm2_V_s": 2.06}, "PBEsol": {"sign": "as of holes", "Hall_density_1e22_per_cm3": 1.91, "Hall_density_per_atom": 0.352, "Hall_mobility_for_each_nm_of_path_cm2_V_s": 1.96}, "LAK": {"sign": "as of holes", "Hall_density_1e22_per_cm3": 1.67, "Hall_density_per_atom": 0.308, "Hall_mobility_for_each_nm_of_path_cm2_V_s": 2.12}, "HSE06": {"sign": "as of holes", "Hall_density_1e22_per_cm3": 1.66, "Hall_density_per_atom": 0.304, "Hall_mobility_for_each_nm_of_path_cm2_V_s": 2.09}, "r²SCAN with spin–orbit coupling": {"sign": "as of holes", "Hall_density_1e22_per_cm3": 1.66, "Hall_density_per_atom": 0.306, "Hall_mobility_for_each_nm_of_path_cm2_V_s": 2.13}}, "by_band_in_r²SCAN_for_equal_paths": {"about": "The bands near the Fermi level, upwards in energy, but for those with next to no part. Two that a screw axis sticks together on a face of the zone count as one.", "bands": [{"percent_of_the_conductivity": 38.0, "part_of_the_mean_Hall_coefficient_1e-10_m3_C": 3.27}, {"percent_of_the_conductivity": 62.0, "part_of_the_mean_Hall_coefficient_1e-10_m3_C": 0.274}]}, "magnetoresistance": {"about": "The rise of the resistivity in a field, in % and to no finer than 0.001, for equal paths. It depends only on the field times the path. A mean is over fields and currents along x, y and z. These values have no lab check.", "transverse_mean": {"r²SCAN": {"100 T nm": 0.73, "1000 T nm": 23.0}, "PBEsol": {"100 T nm": 0.69, "1000 T nm": 24.0}, "LAK": {"100 T nm": 0.77, "1000 T nm": 23.0}, "HSE06": {"100 T nm": 0.79, "1000 T nm": 23.0}, "r²SCAN with spin–orbit coupling": {"100 T nm": 0.77, "1000 T nm": 23.0}}, "longitudinal_mean": {"r²SCAN": {"100 T nm": 0.59, "1000 T nm": 20.0}, "PBEsol": {"100 T nm": 0.57, "1000 T nm": 21.0}, "LAK": {"100 T nm": 0.62, "1000 T nm": 19.0}, "HSE06": {"100 T nm": 0.62, "1000 T nm": 18.0}, "r²SCAN with spin–orbit coupling": {"100 T nm": 0.61, "1000 T nm": 19.0}}, "in_r²SCAN_at_100_T_nm": {"field along x": {"current along x": 0.53, "current along y": 0.66, "current along z": 1.1}, "field along y": {"current along x": 0.66, "current along y": 0.53, "current along z": 1.1}, "field along z": {"current along x": 0.48, "current along y": 0.48, "current along z": 0.72}}}, "Fermi_surface": {"r²SCAN": {"rho_lambda_1e-16_ohm_m2": {"along a": 18.2, "along c": 15.5, "mean": 17.2}, "mean_speed_1e5_m_s": 8.81, "ballistic_conductance_1e15_S_m2": {"(001)": 0.439, "(100)": 0.422, "(110)": 0.414, "(101)": 0.433, "(111)": 0.421}}, "PBEsol": {"rho_lambda_1e-16_ohm_m2": {"along a": 17.7, "along c": 14.9, "mean": 16.7}, "mean_speed_1e5_m_s": 8.47, "ballistic_conductance_1e15_S_m2": {"(001)": 0.458, "(100)": 0.432, "(110)": 0.429, "(101)": 0.446, "(111)": 0.434}}, "LAK": {"rho_lambda_1e-16_ohm_m2": {"along a": 18.4, "along c": 16.2, "mean": 17.6}, "mean_speed_1e5_m_s": 8.89, "ballistic_conductance_1e15_S_m2": {"(001)": 0.421, "(100)": 0.415, "(110)": 0.406, "(101)": 0.425, "(111)": 0.413}}, "HSE06": {"rho_lambda_1e-16_ohm_m2": {"along a": 18.8, "along c": 16.7, "mean": 18.0}, "mean_speed_1e5_m_s": 9.75, "ballistic_conductance_1e15_S_m2": {"(001)": 0.41, "(100)": 0.406, "(110)": 0.396, "(101)": 0.416, "(111)": 0.404}}, "r²SCAN with spin–orbit coupling": {"rho_lambda_1e-16_ohm_m2": {"along a": 18.5, "along c": 15.9, "mean": 17.6}, "mean_speed_1e5_m_s": 8.53, "ballistic_conductance_1e15_S_m2": {"(001)": 0.426, "(100)": 0.413, "(110)": 0.404, "(101)": 0.424, "(111)": 0.412}}}, "at_0_K": {"Hall_coefficient_1e-10_m3_C": {"r²SCAN": {"equal_mean_free_paths": {"field along a": 3.9, "field along c": 2.63, "mean": 3.48}, "equal_relaxation_times": {"field along a": 1.87, "field along c": 0.789, "mean": 1.51}}}, "largest_change_of_a_component_with_finer_meshes_and_sheets_in_r²SCAN": {"equal_mean_free_paths": {"1e-10_m3_C": 0.006, "percent_of_the_largest_component": 0.2}, "equal_relaxation_times": {"1e-10_m3_C": 0.003, "percent_of_the_largest_component": 0.2}}}, "copper_calculated_likewise": {"Hall_coefficient_at_295_K_1e-10_m3_C": {"with_the_phonons'_scattering": {"r²SCAN": -0.399, "PBEsol": -0.389, "RPBE": -0.477}, "equal_mean_free_paths": {"r²SCAN": -0.357, "PBEsol": -0.358, "LAK": -0.35, "HSE06": -0.375}, "equal_relaxation_times": {"r²SCAN": -0.452, "PBEsol": -0.453, "LAK": -0.444, "HSE06": -0.472}}, "transverse_magnetoresistance_at_100_T_nm_percent": {"r²SCAN": 0.027, "PBEsol": 0.027, "LAK": 0.027, "HSE06": 0.028}}, "structure_in_r²SCAN": {"conventional_cell": {"lengths_A": [4.2504, 4.2504, 10.1706], "angles_deg": [90.0, 90.0, 90.0]}, "primitive_vectors_A": [[-2.1252, 2.1252, 5.0853], [2.1252, -2.1252, 5.0853], [2.1252, 2.1252, -5.0853]], "fractional_sites": [["Y", 0.0, 0.0, 0.0], ["Si", 0.3875, 0.3875, 0.0], ["Si", 0.6125, 0.6125, 0.0], ["Au", 0.75, 0.25, 0.5], ["Au", 0.25, 0.75, 0.5]]}, "run_times": ["r²SCAN relaxation of the crystal, with a search for lower electronic states, in our DFT code (5 atoms): 158 s on 32 vCPUs (AMD EPYC).", "r²SCAN Fermi sheets at 295 K, with their orbits in a magnetic field, in our DFT code (5 atoms): 44 s on 16 vCPUs (AMD EPYC 9R45).", "r²SCAN Fermi sheets at 0 K, with their orbits in a magnetic field, in our DFT code, 2 runs (5 atoms): 17 to 65 s each on 16 vCPUs (AMD EPYC, AMD EPYC 9755).", "PBEsol Fermi sheets at 295 K, with their orbits in a magnetic field, in our DFT code (5 atoms): 37 s on 16 vCPUs (AMD EPYC).", "LAK Fermi sheets at 295 K, with their orbits in a magnetic field, in our DFT code (5 atoms): 92 s on 16 vCPUs (Intel Xeon).", "HSE06 Fermi sheets at 295 K, with their orbits in a magnetic field, in our DFT code (5 atoms): 122 s on 16 vCPUs (AMD EPYC 9755).", "r²SCAN with spin–orbit coupling Fermi sheets at 295 K, with their orbits in a magnetic field, in our DFT code (5 atoms): 78 s on 16 vCPUs (AMD EPYC)."]}